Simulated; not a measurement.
{"formula": "LaRhBi2", "space_group": "I4/mmm", "property": "Bader charges", "method": {"name": "r²SCAN+rVV10, with Bader's analysis of the density", "program": "our DFT code", "known_error": "In our tests on over 100 crystals, our DFT code's and VASP's mean charges of an element differed by 0.01 e in the median, and by about 0.3 e at most, in perchlorates, where our DFT code's match a calculation with all the electrons."}, "notes": ["Sites are numbered by element in the order of the structure's list, and are given only where an element's atoms differ by 0.05 e or more.", "A Bader charge is not an oxidation state: in a salt it's usually smaller, and in an alloy it also counts how the atoms share the space.", "Our own script averages the atoms' charges, and gives any maximum of the density on a bond between two like atoms of a non-metal or metalloid to those atoms.", "Electrons between the atoms, as in an electride, count as an atom's unless the density has a maximum there.", "The values leave out spin–orbit coupling.", "The remaining notes are on the crystal's structure and ground state.", "The magnetic orders were compared without spin–orbit coupling, which is strong on Rh, and can change which is lowest."], "caution": "The crystal's structure or ground state is in some doubt; see the notes after the results.", "values": {"mean_charges_e": {"La": 1.5, "Rh": -0.71, "Bi": -0.39}, "charges_of_unlike_sites_e": {"Bi1": -0.58, "Bi2": -0.21}, "mean_basin_volumes_Å3": {"La": 22.7, "Rh": 20.6, "Bi": 31.4}}, "structure": {"cell": {"a": 4.618, "c": 19.899}, "sites": [["La", "4e", 0, 0, 0.1307], ["Rh", "4d", 0, 0.5, 0.25], ["Bi", "4c", 0, 0.5, 0], ["Bi", "4e", 0, 0, 0.3245]], "relaxed_in": "r²SCAN+rVV10", "starting_structure": "a calculated one from the Alexandria database"}, "ground_state": {"method": "r²SCAN+rVV10", "program": "our DFT code", "energy_above_hull_meV_per_atom": 31, "magnetic_order": "ferromagnetic", "kind_of_order_is_decided_in_this_method": false}, "notes_on_the_results": {"notes": ["The remaining notes are on the crystal's structure and ground state.", "Another structure of this formula, one from Alexandria in space group P4/nmm, lies 11 meV per atom below the crystal.", "The magnetic order is undecided, since the lowest states are too close to rank with confidence. DFT often gives a metal weak moments that the real one lacks, so this one's may not be real."]}, "run_times": {"this_property": ["Our DFT code, r²SCAN+rVV10 single point with Bader charges (8 atoms, 512 k-points, spin-polarised): 40 s on 16 vCPUs (AMD EPYC)."]}}